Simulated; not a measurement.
{"material": "K(110) on CaO(001) (rock salt structure)", "family": "metal films on oxides and halides", "design": {"metal": "K(110)", "substrate": "CaO(001)"}, "interface": "K(110) on CaO(001) (rock salt structure)", "metal_structure": "bcc", "model": "A clean film on a clean face, at 0 K. It is strained to a common cell with at least six of its atoms to a layer, and never to a smaller one or a multiple of that, even where the two lattices match, so it usually meets the face at many different sites. The work of adhesion is the work to part them, or twice the metal's surface energy if that is less. The contact angle follows from it by the Young–Dupré equation.", "method": "r²SCAN+rVV10 with PAW at 450 eV, in the DFT code. The learned potential PET-MAD searched for the face's reconstruction and the film's placing, and DFT relaxed the lowest that it found, with the ceramic's lower half held and the film's outer layers rigid. There is no dipole correction. Each material's crystal and surface energy, and an insulator's band edges, were calculated once beforehand, and aren't among this design's timed runs.", "check_against_measurements": {"summary": "The work of adhesion was compared with published wetting, mostly read at second hand (Harding 1970, Ogino 1973, Li 1992, Gladkikh 2015, and others). Nearly all is of liquid drops, whose works were divided by 0.78, the median ratio of the liquids' measured tensions to the calculated surface energies. On 46 pairs, changes were 0.73 J/m² off, against 0.84 for predicting none, but changes of substrate alone were no better than predicting none, and Fe, Co and Ni on silica came out about 1 J/m² too low. So the least change is supported only for a change of metal. A single contact angle, fitted to all pairs, does better, at 0.60. Pairs that reacted in the laboratory were left out, though some are allowed here, such as Ti on MgO. The angle was not scored, and the height and the barrier are unchecked. Three pairs that were found later, on Y₂O₃ and BaTiO₃, were missed by 0.4 to 0.6 J/m², and leave those figures nearly as they are. Only 16 of the listed crystals were compared, so the rest are unchecked, as are films of Sb, Bi and compounds.", "properties": {"work of adhesion": {"bar": "missed, with an error in a change of 0.73 J/m² where at most 0.45 was allowed, and 73% of signs right where 80% were needed", "least_change_taken_as_resolved": "0.8 J/m²"}}, "failed": {"a work of adhesion's change between two substrates": "an error in a change of 0.68 J/m², against a bar of 0.45 and 0.60 for predicting no change"}}, "work_of_adhesion_J_per_m2": 0.18, "work_to_part_J_per_m2": 0.18, "work_to_part_before_sides_relax_J_per_m2": 0.19, "work_to_part_by_PET_MAD_J_per_m2": 0.1, "given_back_as_sides_relax_J_per_m2": {"film": 0.0, "ceramic": 0.01}, "contact_angle_degrees": 68, "metal_surface_energy_J_per_m2": 0.13, "ceramic_surface_energy_mean_of_both_faces_J_per_m2": 0.93, "first_layer_above_highest_ceramic_atom_angstrom": 3.75, "first_layer_to_nearest_ceramic_atom": {"K–Ca": {"least_angstrom": 3.97, "mean_angstrom": 4.07, "film_atoms": 6, "film_atoms_near_the_least": 6, "near_means_within_angstrom": 0.35}, "K–O": {"least_angstrom": 3.62, "mean_angstrom": 4.0, "film_atoms": 6, "film_atoms_near_the_least": 3, "near_means_within_angstrom": 0.35}}, "in_the_top_angstrom_of_a_cell_of_the_bare_face": "1 Ca and 1 O", "area_angstrom2": 114.2, "film_principal_strains": [0.008, -0.0497], "angle_as_laid_between_film_shortest_in_plane_bond_and_face_shortest_repeat_degrees": 7.1, "k_mesh": [4, 2, 1], "electron_barrier_with_HSE06_edges_eV": 2.23, "ceramic_HSE06_gap_on_its_mesh_eV": 5.31, "barrier_range_over_the_middle_atoms_eV": 0.18, "barrier_definition": "The bulk's HSE06 conduction edge, lined up on the electrostatic potential at the slab's middle atoms, less the slab's r²SCAN+rVV10 Fermi level. The range is the span of those atoms' line-ups. That span is between single sites of a thin, relaxed slab, and isn't the mean's error. In 173 test designs the innermost atoms alone moved the mean by at most about 0.25 eV.", "bulk_HSE06_and_r2SCAN_edges_seconds_on_16_CPUs": 8, "structure_relaxed_by_PET_MAD": {"cell_angstrom": [[3.38, 6.76, 0.0], [-13.519, 6.76, 0.0], [0.0, 0.0, 33.33]], "elements": ["Ca", "Ca", "Ca", "Ca", "Ca", "Ca", "Ca", "Ca", "Ca", "Ca", "O", "O", "O", "O", "O", "O", "O", "O", "O", "O", "Ca", "Ca", "Ca", "Ca", "Ca", "Ca", "Ca", "Ca", "Ca", "Ca", "O", "O", "O", "O", "O", "O", "O", "O", "O", "O", "Ca", "Ca", "Ca", "Ca", "Ca", "Ca", "Ca", "Ca", "Ca", "Ca", "O", "O", "O", "O", "O", "O", "O", "O", "O", "O", "Ca", "Ca", "Ca", "Ca", "Ca", "Ca", "Ca", "Ca", "Ca", "Ca", "O", "O", "O", "O", "O", "O", "O", "O", "O", "O", "K", "K", "K", "K", "K", "K", "K", "K", "K", "K", "K", "K", "K", "K", "K", "K", "K", "K", "K", "K", "K", "K", "K", "K"], "positions_angstrom": [[-8.45, 8.449, 5.5], [-8.45, 11.829, 5.5], [-5.07, 5.069, 5.5], [-5.07, 8.449, 5.5], [-8.45, 5.069, 5.5], [-1.69, 5.069, 5.5], [-1.69, 8.449, 5.5], [-11.829, 8.449, 5.5], [1.69, 5.069, 5.5], [-1.69, 1.689, 5.5], [-10.139, 10.139, 5.522], [-10.139, 13.518, 5.522], [-6.76, 6.759, 5.522], [-6.76, 10.139, 5.522], [-10.139, 6.759, 5.522], [-3.38, 6.759, 5.522], [-3.38, 10.139, 5.522], [0.0, 3.379, 5.522], [-0.0, 6.759, 5.522], [-3.38, 3.379, 5.522], [-10.139, 6.76, 7.859], [-10.139, 10.139, 7.859], [-6.76, 3.38, 7.859], [-6.76, 6.76, 7.859], [-6.76, 10.139, 7.859], [-3.38, 3.38, 7.859], [-3.38, 6.76, 7.859], [0.0, 0.0, 7.859], [-0.0, 3.38, 7.859], [-0.0, 6.76, 7.859], [-8.45, 8.45, 7.859], [-8.45, 11.829, 7.859], [-5.07, 5.07, 7.859], [-5.07, 8.45, 7.859], [-8.45, 5.07, 7.859], [-1.69, 5.07, 7.859], [-1.69, 8.45, 7.859], [-11.829, 8.45, 7.859], [1.69, 5.07, 7.859], [-1.69, 1.69, 7.859], [-8.447, 8.449, 10.266], [-8.447, 11.828, 10.267], [-5.065, 5.076, 10.249], [-5.066, 8.455, 10.258], [-8.45, 5.076, 10.262], [-1.692, 5.071, 10.247], [-1.69, 8.453, 10.247], [-11.832, 8.446, 10.264], [1.69, 5.068, 10.253], [-1.687, 1.688, 10.251], [-10.141, 10.137, 10.303], [3.386, 6.756, 10.303], [-6.754, 6.769, 10.301], [-6.758, 10.142, 10.307], [-10.147, 6.763, 10.313], [-3.382, 6.767, 10.29], [-3.382, 10.146, 10.291], [0.002, 3.377, 10.293], [0.001, 6.762, 10.287], [-3.376, 3.381, 10.284], [-10.135, 6.761, 12.668], [-10.148, 10.135, 12.636], [-6.738, 3.396, 12.623], [-6.746, 6.761, 12.645], [-6.747, 10.138, 12.653], [-3.374, 3.376, 12.622], [-3.367, 6.761, 12.635], [-13.536, 6.754, 12.651], [-0.014, 3.395, 12.628], [-0.008, 6.765, 12.617], [-8.446, 8.45, 12.646], [-8.452, 11.818, 12.679], [-5.056, 5.075, 12.62], [-5.049, 8.463, 12.68], [-8.442, 5.079, 12.64], [-1.695, 5.074, 12.621], [-1.691, 8.458, 12.618], [-11.846, 8.455, 12.688], [1.68, 5.068, 12.63], [-1.688, 1.687, 12.631], [0.451, 6.536, 16.67], [-0.311, 11.108, 16.634], [-4.298, 8.828, 16.292], [-4.751, 13.353, 16.676], [-8.637, 11.162, 16.326], [4.426, 8.837, 16.257], [2.707, 5.497, 20.26], [2.139, 10.003, 20.201], [-1.94, 7.806, 20.183], [-2.47, 12.272, 20.352], [-6.396, 10.024, 20.167], [-7.001, 14.573, 20.261], [0.405, 6.728, 24.081], [-0.158, 11.235, 24.081], [-4.101, 8.982, 24.081], [-4.665, 13.488, 24.081], [-8.608, 11.235, 24.081], [4.348, 8.982, 24.081], [2.658, 5.602, 27.83], [2.095, 10.108, 27.83], [-1.848, 7.855, 27.83], [-2.411, 12.361, 27.83], [-6.354, 10.108, 27.83], [-6.918, 14.614, 27.83]]}, "structure_relaxed_by_DFT": {"cell_angstrom": [[3.38, 6.76, 0.0], [-13.519, 6.76, 0.0], [0.0, 0.0, 33.33]], "elements": ["Ca", "Ca", "Ca", "Ca", "Ca", "Ca", "Ca", "Ca", "Ca", "Ca", "O", "O", "O", "O", "O", "O", "O", "O", "O", "O", "Ca", "Ca", "Ca", "Ca", "Ca", "Ca", "Ca", "Ca", "Ca", "Ca", "O", "O", "O", "O", "O", "O", "O", "O", "O", "O", "Ca", "Ca", "Ca", "Ca", "Ca", "Ca", "Ca", "Ca", "Ca", "Ca", "O", "O", "O", "O", "O", "O", "O", "O", "O", "O", "Ca", "Ca", "Ca", "Ca", "Ca", "Ca", "Ca", "Ca", "Ca", "Ca", "O", "O", "O", "O", "O", "O", "O", "O", "O", "O", "K", "K", "K", "K", "K", "K", "K", "K", "K", "K", "K", "K", "K", "K", "K", "K", "K", "K", "K", "K", "K", "K", "K", "K"], "positions_angstrom": [[-8.45, 8.449, 5.5], [-8.45, 11.829, 5.5], [-5.07, 5.069, 5.5], [-5.07, 8.449, 5.5], [-8.45, 5.069, 5.5], [-1.69, 5.069, 5.5], [-1.69, 8.449, 5.5], [-11.829, 8.449, 5.5], [1.69, 5.069, 5.5], [-1.69, 1.689, 5.5], [-10.139, 10.139, 5.522], [-10.139, 13.518, 5.522], [-6.76, 6.759, 5.522], [-6.76, 10.139, 5.522], [-10.139, 6.759, 5.522], [-3.38, 6.759, 5.522], [-3.38, 10.139, 5.522], [0.0, 3.379, 5.522], [0.0, 6.759, 5.522], [-3.38, 3.379, 5.522], [-10.139, 6.76, 7.859], [-10.139, 10.139, 7.859], [-6.76, 3.38, 7.859], [-6.76, 6.76, 7.859], [-6.76, 10.139, 7.859], [-3.38, 3.38, 7.859], [-3.38, 6.76, 7.859], [0.0, 0.0, 7.859], [0.0, 3.38, 7.859], [0.0, 6.76, 7.859], [-8.45, 8.45, 7.859], [-8.45, 11.829, 7.859], [-5.07, 5.07, 7.859], [-5.07, 8.45, 7.859], [-8.45, 5.07, 7.859], [-1.69, 5.07, 7.859], [-1.69, 8.45, 7.859], [-11.829, 8.45, 7.859], [1.69, 5.07, 7.859], [-1.69, 1.69, 7.859], [-8.448, 8.448, 10.261], [-8.448, 11.828, 10.269], [-5.066, 5.075, 10.246], [-5.066, 8.454, 10.261], [-8.451, 5.076, 10.259], [-1.693, 5.071, 10.24], [-1.692, 8.452, 10.241], [-11.833, 8.445, 10.265], [1.69, 5.069, 10.248], [-1.688, 1.688, 10.244], [-10.14, 10.136, 10.273], [3.387, 6.755, 10.272], [-6.753, 6.766, 10.271], [-6.757, 10.141, 10.278], [-10.148, 6.76, 10.281], [-3.382, 6.765, 10.26], [-3.382, 10.145, 10.262], [0.002, 3.377, 10.26], [-0.001, 6.76, 10.252], [-3.379, 3.38, 10.252], [-10.136, 6.761, 12.653], [-10.152, 10.134, 12.621], [-6.738, 3.398, 12.607], [-6.746, 6.76, 12.63], [-6.749, 10.136, 12.638], [-3.376, 3.371, 12.598], [-3.365, 6.755, 12.62], [-13.541, 6.756, 12.637], [-0.021, 3.397, 12.607], [-0.009, 6.765, 12.593], [-8.447, 8.448, 12.583], [-8.455, 11.815, 12.64], [-5.054, 5.071, 12.573], [-5.048, 8.46, 12.631], [-8.442, 5.08, 12.586], [-1.694, 5.071, 12.559], [-1.689, 8.455, 12.558], [-11.849, 8.456, 12.637], [1.678, 5.07, 12.569], [-1.694, 1.686, 12.563], [0.447, 6.556, 16.647], [-0.32, 11.117, 16.579], [-4.339, 8.765, 16.198], [-4.759, 13.312, 16.615], [-8.616, 11.212, 16.207], [4.479, 8.823, 16.192], [2.71, 5.498, 20.239], [2.117, 10.009, 20.184], [-1.943, 7.806, 20.194], [-2.464, 12.27, 20.331], [-6.4, 10.025, 20.142], [-6.985, 14.57, 20.239], [0.406, 6.728, 24.107], [-0.158, 11.234, 24.107], [-4.101, 8.981, 24.107], [-4.664, 13.487, 24.107], [-8.607, 11.234, 24.107], [4.349, 8.981, 24.107], [2.659, 5.601, 27.856], [2.096, 10.108, 27.856], [-1.847, 7.854, 27.856], [-2.411, 12.361, 27.856], [-6.354, 10.108, 27.856], [-6.917, 14.614, 27.856]]}, "run_times": ["search of a film's placings with PET-MAD (104 atoms): 62 s on 16 vCPUs (AMD EPYC).", "r²SCAN+rVV10 relaxation of a slab, 5 runs (24 to 104 atoms): 28 to 190 s each on 16 vCPUs (AMD EPYC, Intel Xeon).", "r²SCAN+rVV10 levels of a slab (104 atoms): 149 s on 16 vCPUs (AMD EPYC)."]}